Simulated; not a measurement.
{"formula": "Fe2AlSi", "space_group": "Pm-3m", "property": "orbital make-up of the electronic states", "method": {"name": "r²SCAN, with Löwdin's projections of the states", "program": "our DFT code", "known_error": "In our tests on 61 crystals, our DFT code and VASP agreed within 0.05 eV on a centre and 1 point on a share nine times in ten, but another choice of orbitals often changes a share by 10 to 60% of itself, and typically moves a centre by 0.1 eV, or by 0.3 for an early metal's d and 0.7 for a metal's p."}, "notes": ["Our DFT code projects the states on free atoms' orbitals, made orthogonal by Löwdin's method, and our own script averages over energy, so counts and shares are approximate.", "A shell's centre is the mean energy of the middle 80% of its filled states, over all its element's atoms, and its marks are the means around their 10% and 90% points. Its count includes its share of the bonds, so a formally empty shell has one too.", "Energies are from the Fermi level, and states are counted down to −12 eV, or −17 for Al 3p and Si 3p. A shell may have gaps between its marks, so its centre is a mean and needn't be a level. Weight in a distant band can pull a mark far out, and the centre too.", "Densities of states are of both spins, and are converged to about 5%, except beside narrow peaks and in dips. Those at the Fermi level are averaged over about 0.1 eV, so beside a steep edge they take in its tail.", "The rest of the states lies in shells that aren't named, such as most elements' outer s, or in no orbital, as between the atoms. Most metals' empty p shells aren't projected on, so their neighbours' counts and shares take in part of that weight.", "The remaining notes are on the crystal's structure and ground state.", "r²SCAN puts the magnetic metals Cr, Fe and Co too low in energy beside many of their compounds, so one that has been made can seem unstable, most of all where that element is among its competing phases."], "caution": "The crystal's structure or ground state is in some doubt; see the notes after the results.", "structure": {"cell": {"a": 5.561}, "sites": [["Fe", "8g", 0.2579, 0.2579, 0.2579], ["Al", "1a", 0, 0, 0], ["Al", "3d", 0.5, 0, 0], ["Si", "1b", 0.5, 0.5, 0.5], ["Si", "3c", 0, 0.5, 0.5]], "relaxed_in": "r²SCAN", "starting_structure": "a calculated one from the Open Quantum Materials Database"}, "values": {"filled_shells": {"Fe 3d": {"electrons_per_atom": 7.2, "centre_eV": -1.58, "lower_mark_eV": -4.3, "upper_mark_eV": -0.4}, "Al 3p": {"electrons_per_atom": 2.3, "centre_eV": -4.37, "lower_mark_eV": -9.2, "upper_mark_eV": -1.3}, "Si 3p": {"electrons_per_atom": 2.8, "centre_eV": -4.92, "lower_mark_eV": -8.6, "upper_mark_eV": -1.8}}, "states_at_the_fermi_level_per_eV_per_atom": 0.65, "mean_states_per_eV_per_atom_in_ranges_from_the_fermi_level": {"−1.5 to 0 eV": 1.5, "−0.3 to 0 eV": 0.91, "0 to 0.3 eV": 0.46, "0 to 1.5 eV": 0.35}, "shares_at_the_fermi_level_percent": {"Fe 3d": 87, "Al 3p": 4, "Si 3p": 3, "the rest": 6}, "states_at_the_fermi_level_per_eV_per_atom_of_its_element": {"Fe 3d": 1.13, "Al 3p": 0.094, "Si 3p": 0.084}}, "ground_state": {"method": "r²SCAN", "program": "our DFT code", "energy_above_hull_meV_per_atom": 29, "magnetic_order": "ferromagnetic", "kind_of_order_is_decided_in_this_method": false}, "notes_on_the_results": {"notes": ["Within 1.5 eV of the Fermi level the density of states, per eV and atom and averaged over about 0.1 eV, is highest (1.96) at −0.90 eV. It stays above half of that from −1.73 to −0.18 eV, which reaches beyond those 1.5 eV. Within 1.5 eV of the Fermi level it is lowest (0.098) at +0.85 eV.", "The remaining notes are on the crystal's structure and ground state.", "The magnetic order is undecided, since the lowest states are too close to rank with confidence. DFT often gives a metal weak moments that the real one lacks, so this one's may not be real."]}, "run_times": {"this_property": ["Our DFT code, r²SCAN single point with density of states (16 atoms, 7×7×7 k-mesh, 12×12×12 k-mesh for the density of states, spin-polarised): 27 s on 16 vCPUs (AMD EPYC)."]}}